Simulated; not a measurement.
{"formula": "PtRhSe4", "space_group": "C2/m", "property": "electric field gradients and quadrupole couplings", "method": {"name": "r²SCAN+rVV10", "program": "dft", "known_error": "In our tests on 74 crystals, 83 quadrupole couplings of various elements lay typically 10% from the measured ones, and within 25% four times in five, though small ones can be far off."}, "notes": ["The gradients are for atoms at rest. Vzz is the tensor's principal value of largest size. A site's number counts its element's sites in the structure's order.", "Spin–orbit coupling is left out, which can move the gradients at and beside Pt. In our tests it moved some heavy elements' by next to nothing, and Bi's in Bi₂Se₃ by over half."], "caution": "Some of these results are doubtful; see the notes after them.", "values": {"sites": {"Pt": {"Vzz_1e21_V_per_m2": null}, "Rh": {"Vzz_1e21_V_per_m2": 3.58, "asymmetry": 0.21, "Vzz_axis": "at 58° to its shortest bond (to Se)"}, "Se1": {"Vzz_1e21_V_per_m2": 9.82, "asymmetry": 0.44}, "Se2": {"Vzz_1e21_V_per_m2": -9.85, "asymmetry": 0.08}}}, "structure": {"cell": {"a": 11.93, "b": 3.702, "c": 6.433, "beta": 122.7}, "sites": [["Pt", "2a", 0, 0, 0], ["Rh", "2d", 0, 0.5, 0.5], ["Se", "4i", 0.1277, 0, 0.4644], ["Se", "4i", 0.3725, 0, 0.0427]], "relaxed_in": "r²SCAN+rVV10", "starting_structure": "a calculated one from the Alexandria database"}, "ground_state": {"method": "r²SCAN+rVV10", "program": "dft", "energy_above_hull_meV_per_atom": 19, "magnetic_order": "none"}, "notes_on_the_results": {"notes": ["In 10²¹ V/m², Vzz comes out as +8.02 (asymmetry 0.08) at Pt. That isn't given as a value, since it's what is left of large parts that cancel, on which our codes have disagreed.", "By Löwdin's projections, Rh's d orbitals hold 8.15 electrons, and dxy + dx²−y² − (dxz + dyz)/2 − dz² is −0.01, with z along the axis of Vzz. These counts move charge from anions to cations, so they compare only between sites with like neighbours, and to about 0.03 electron. A positive imbalance makes Vzz more positive, but uneven p orbitals, which aren't counted, often outweigh it.", "At Se1 and Se2, a coarser mesh of k-points may change the gradient by up to a quarter, or by 0.04 × 10²¹ V/m² where it is small."]}, "run_times": {"this_property": ["r²SCAN+rVV10 single point with electric field gradients, 2 runs (6 atoms): 13 s (1,600 k-points) and 25 s (3,645 k-points) on 16 vCPUs (AMD EPYC).", "r²SCAN+rVV10 single point (6 atoms, 864 k-points): 11 s on 16 vCPUs (AMD EPYC).", "Together these used 13 vCPU-minutes."]}}